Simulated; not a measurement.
{"formula": "CsCaAsS4", "space_group": "P2_1/m", "property": "band gap", "method": {"name": "HSE06, without phonons or spin–orbit coupling, but for the values that name the coupling", "program": "dft", "known_error": "In our tests on 150 semiconductors to which it gave 1 to 4 eV, HSE06 missed the measured gap by 0.3 eV on average, and was up to about 1 eV too narrow in ionic ones."}, "notes": ["Coordinates of k are in the reciprocal axes of the conventional cell."], "values": {"band_gap_eV": 3.1, "gap_type": "indirect", "valence_top_at": "Γ", "conduction_bottom_at": "zone-boundary point k = (0.5, 0, 0)", "least_direct_gap_eV": 3.19, "least_direct_gap_at": "zone-boundary point k = (0.5, 0, 0)", "band_gap_with_spin_orbit_eV": 3.1}, "structure": {"cell": {"a": 6.524, "b": 6.801, "c": 9.292, "beta": 108.73}, "sites": [["Cs", "2e", 0.232, 0.25, 0.4354], ["Ca", "2e", 0.2672, 0.25, 0.9523], ["As", "2e", 0.7059, 0.25, 0.8298], ["S", "2e", 0.8992, 0.25, 0.6797], ["S", "2e", 0.9107, 0.25, 0.0641], ["S", "4f", 0.5093, 0.4979, 0.2075]], "relaxed_in": "r²SCAN+rVV10", "starting_structure": "a calculated one from the Alexandria database"}, "ground_state": {"method": "r²SCAN+rVV10", "program": "dft", "energy_above_hull_meV_per_atom": 0, "band_gap_eV": 2.35, "magnetic_order": "none"}, "notes_on_the_results": {"notes": ["Spin–orbit coupling doesn't change the gap in r²SCAN on this structure, and so is taken not to change HSE06's."]}, "run_times": {"this_property": ["HSE06 single point with band energies (14 atoms, 24 k-points, bands at 7 k-points): 17 s on 16 vCPUs (Intel Xeon).", "r²SCAN single point, 2 runs (14 atoms): 19 s (24 k-points) and 30 s (96 k-points) on 4 vCPUs (Intel Xeon).", "r²SCAN single point with band energies, 2 runs (14 atoms, 24 k-points): 6 s (bands at 43 k-points) and 10 s (bands at 85 k-points) on 16 vCPUs (AMD EPYC).", "r²SCAN single point with band energies (14 atoms, 24 k-points, bands at 10 k-points): 24 s on 4 vCPUs (Intel Xeon).", "r²SCAN+SOC single point with band energies (14 atoms, 24 k-points, with a search for the band edges over many further k-points): 11 s on 16 vCPUs (AMD EPYC).", "Together these used 17 vCPU-minutes.", "Of these, the runs added for a study of the band edges with spin–orbit coupling (methods run: r²SCAN, r²SCAN+SOC) used 12 vCPU-minutes.", "A calculation may also rest on runs that weren't added for it."]}}